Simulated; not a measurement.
{"formula": "Rb3LaAc2Te6", "space_group": "C2/m", "property": "Bader charges", "method": {"name": "r²SCAN+rVV10, with Bader's analysis of the density", "program": "our DFT code", "known_error": "In our tests on over 100 crystals, our DFT code's and VASP's mean charges of an element differed by 0.01 e in the median, and by about 0.3 e at most, in perchlorates, where our DFT code's match a calculation with all the electrons."}, "notes": ["A Bader charge is not an oxidation state: in a salt it's usually smaller, and in an alloy it also counts how the atoms share the space.", "Our own script averages the atoms' charges, and gives any maximum of the density on a bond between two like atoms of a non-metal or metalloid to those atoms.", "The values leave out spin–orbit coupling.", "The remaining notes are on the crystal's structure and ground state.", "The gap in r²SCAN+rVV10 is typically 20 to 30% too narrow, by our tests.", "With spin–orbit coupling a gap in r²SCAN+rVV10 is usually too narrow, so it needn't be nearer the real one than the gap without."], "structure": {"cell": {"a": 8.319, "b": 14.409, "c": 8.876, "beta": 108.22}, "sites": [["Rb", "2a", 0, 0, 0], ["Rb", "4g", 0, 0.3316, 0], ["La", "2d", 0, 0.5, 0.5], ["Ac", "4h", 0, 0.1664, 0.5], ["Te", "4i", 0.2456, 0, 0.715], ["Te", "8j", 0.2345, 0.3369, 0.7144]], "relaxed_in": "r²SCAN+rVV10", "starting_structure": "a calculated one from the Alexandria database"}, "values": {"mean_charges_e": {"Rb": 0.79, "La": 1.78, "Ac": 1.92, "Te": -1.33}, "mean_basin_volumes_Å3": {"Rb": 30.4, "La": 24.2, "Ac": 27.8, "Te": 55.7}}, "ground_state": {"method": "r²SCAN+rVV10", "program": "our DFT code", "energy_above_hull_meV_per_atom": 2, "magnetic_order": "none"}, "run_times": {"this_property": ["Our DFT code, r²SCAN+rVV10 single point with Bader charges (12 atoms, 100 k-points): 50 s on 16 vCPUs (Intel Xeon)."]}}